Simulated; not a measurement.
{"formula": "CaAgF4", "space_group": "I4_1/a", "property": "magnetic ordering temperature, exchange couplings and magnons", "method": {"name": "r²SCAN fit to collinear orders' energies, with a classical Monte Carlo", "program": "The DFT code and UppASD 6.0.2", "known_error": "Our tests had too few crystals with such spins to give its error."}, "notes": ["The couplings are from the energies of collinear orders, with the relaxed crystal held. 11 runs were made, in cells of up to 24 atoms. The k-meshes have 30 to 64 points.", "The magnons are from linear spin-wave theory without anisotropy.", "The Curie–Weiss temperature is much rougher than an ordering temperature, and can have the wrong sign where couplings compete.", "A coupling's neighbours are the number of such pairs that an atom of its first site has, on average.", "With the same couplings, quantum spins S would have mean-field and Curie–Weiss temperatures (S + 1)/S times as large as these classical ones.", "The remaining notes are on the crystal's structure and ground state.", "r²SCAN can choose the wrong magnetic order, or give one to a crystal that really has none."], "caution": "The crystal's structure or ground state is in some doubt; see the notes after the results.", "values": {"neel_temperature_K": 17, "mean_field_temperature_K": 24, "curie_weiss_temperature_K": -22, "model_keeps_the_order": true, "magnon_bandwidth_meV": 13, "fastest_magnon_speed_km_per_s": 8.1, "slowest_magnon_speed_km_per_s": 4.4, "mean_spins_with_what_they_induce_μB": {"Ag": 1.0}, "chief_couplings": [{"pair": "Ag–Ag", "distance_Å": 3.78, "neighbours": 4, "spins": "opposed", "J_meV": -0.08}, {"pair": "Ag–Ag", "distance_Å": 5.75, "neighbours": 4, "spins": "parallel", "J_meV": 0.04}, {"pair": "Ag–Ag", "distance_Å": 6.88, "neighbours": 4, "spins": "opposed", "J_meV": -1.4}]}, "structure": {"origin_choice": 2, "cell": {"a": 5.746, "c": 9.853}, "sites": [["Ag", "4a", 0, 0.25, 0.125], ["Ca", "4b", 0, 0.25, 0.625], ["F", "16f", 0.1497, 0.073, 0.8292]], "relaxed_in": "r²SCAN", "starting_structure": "a calculated one from the Alexandria database"}, "ground_state": {"method": "r²SCAN", "program": "dft", "energy_above_hull_meV_per_atom": 86, "magnetic_order": "antiferromagnetic"}, "notes_on_the_results": {"notes": ["They are fitted to E = −Σ J e·e over pairs of unit vectors, so a positive J favours parallel spins. There are 4 couplings, out to 6.9 Å, which take in those of longer bonds. Of the couplings, 1 is too small to tell from none, and taken as none. The fit has no separate term for one bond within that reach, at 6.88 Å, so its coupling is either missing or taken in by others. The fit misses the energies by 0.00 meV per spin, where those energies span 5.9 meV per spin. Divalent silver is like divalent copper, for which KCuF₃ came out over four times too warm, and it has hardly been tested here.", "All of one atom's couplings add up to: Ag +6.10 meV. In such a sum each counts as positive where it favours this order. In the model, parallel spins lie 5.9 meV per spin above this order, with the structure held.", "In the model this order is stable against every small turn, so no spiral, canting or other order lies lower.", "The remaining notes are on the crystal's structure and ground state.", "The crystal lies 86 meV per atom above another structure of this formula, one built by analogy with a form of CaCuF₄, in space group I4/mcm.", "Without a U, the gap in r²SCAN of a compound with moments on an open d shell can be several times too narrow."]}, "run_times": {"this_property": ["r²SCAN single point, 6 runs (spin-polarised): from 6 s (12 atoms, 4×4×4 k-mesh) to 32 s (24 atoms, 30 k-points) on 4 vCPUs, summing to 89 s.", "r²SCAN single point, 5 runs (24 atoms, spin-polarised): from 6 s (32 k-points) to 11 s (36 k-points) on 16 vCPUs, summing to 46 s.", "UppASD, classical Heisenberg Monte Carlo temperature scan with the model's ground state and spin waves (2 spins and 12 couplings per cell, supercells of some thousands of spins): 12 s on 16 vCPUs (Intel Xeon).", "Together these used 21 vCPU-minutes."]}}